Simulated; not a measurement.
{"formula": "Ca2CuGa3Ge4", "space_group": "P-4m2", "property": "orbital make-up of the electronic states", "method": {"name": "r²SCAN, with Löwdin's projections of the states", "program": "our DFT code", "known_error": "In our tests on 61 crystals, our DFT code and VASP agreed within 0.05 eV on a centre and 1 point on a share nine times in ten, but another choice of orbitals often changes a share by 10 to 60% of itself, and typically moves a centre by 0.1 eV, or by 0.3 for an early metal's d and 0.7 for a metal's p."}, "notes": ["Our DFT code projects the states on free atoms' orbitals, made orthogonal by Löwdin's method, and our own script averages over energy, so counts and shares are approximate.", "A shell's centre is the mean energy of the middle 80% of its filled states, over all its element's atoms, and its marks are the means around their 10% and 90% points. Its count includes its share of the bonds, so a formally empty shell has one too.", "Energies are from the Fermi level, and states are counted down to −12 eV, or −17 for Ga 4s, Ga 4p, Ge 4s and Ge 4p. A shell may have gaps between its marks, so its centre is a mean and needn't be a level. Weight in a distant band can pull a mark far out, and the centre too.", "Densities of states are of both spins, and are converged to about 5%, except beside narrow peaks and in dips. Those at the Fermi level are averaged over about 0.1 eV, so beside a steep edge they take in its tail.", "The rest of the states lies in shells that aren't named, such as most elements' outer s, or in no orbital, as between the atoms. Most metals' empty p shells aren't projected on, so their neighbours' counts and shares take in part of that weight.", "The empty d shell of Ca is projected on for the shares, and not for the counts.", "The d shell of Ca is wide enough to take in part of the neighbours' states, so its weight at the Fermi level can be too high."], "values": {"filled_shells": {"Cu 3d": {"electrons_per_atom": 9.8, "centre_eV": -3.24, "lower_mark_eV": -4.0, "upper_mark_eV": -2.3}, "Ga 4s": {"electrons_per_atom": 1.1, "centre_eV": -7.32, "lower_mark_eV": -11.4, "upper_mark_eV": -2.1}, "Ga 4p": {"electrons_per_atom": 2.3, "centre_eV": -4.67, "lower_mark_eV": -10.2, "upper_mark_eV": -1.2}, "Ge 4s": {"electrons_per_atom": 1.4, "centre_eV": -8.72, "lower_mark_eV": -11.6, "upper_mark_eV": -2.7}, "Ge 4p": {"electrons_per_atom": 3.1, "centre_eV": -3.58, "lower_mark_eV": -7.9, "upper_mark_eV": -0.9}}, "states_at_the_fermi_level_per_eV_per_atom": 0.22, "mean_states_per_eV_per_atom_in_ranges_from_the_fermi_level": {"−1.5 to 0 eV": 0.31, "−0.3 to 0 eV": 0.25, "0 to 0.3 eV": 0.24, "0 to 1.5 eV": 0.36}, "shares_at_the_fermi_level_percent": {"Ge 4p": 42, "Ga 4p": 17, "Ca 3d": 12, "Ge 4s": 9, "Ga 4s": 8, "Cu 3d": 3, "the rest": 8}, "states_at_the_fermi_level_per_eV_per_atom_of_its_element": {"Ca 3d": 0.13, "Cu 3d": 0.072, "Ga 4s": 0.062, "Ga 4p": 0.12, "Ge 4s": 0.049, "Ge 4p": 0.23}}, "structure": {"cell": {"a": 4.47, "c": 9.959}, "sites": [["Ca", "2g", 0, 0.5, 0.2389], ["Cu", "1a", 0, 0, 0], ["Ga", "1b", 0.5, 0.5, 0], ["Ga", "2g", 0, 0.5, 0.6287], ["Ge", "1c", 0.5, 0.5, 0.5], ["Ge", "1d", 0, 0, 0.5], ["Ge", "2g", 0, 0.5, 0.8742]], "relaxed_in": "r²SCAN", "starting_structure": "a calculated one from the Alexandria database"}, "ground_state": {"method": "r²SCAN", "program": "our DFT code", "energy_above_hull_meV_per_atom": 132, "magnetic_order": "none"}, "notes_on_the_results": {"notes": ["Within 1.5 eV of the Fermi level the density of states, per eV and atom and averaged over about 0.1 eV, is highest (0.49) at +1.20 eV. Within 1.5 eV of the Fermi level it is lowest (0.22) at the Fermi level."]}, "run_times": {"this_property": ["Our DFT code, r²SCAN single point with density of states, 2 runs (10 atoms, 256 k-points, 1,575-point k-mesh for the density of states): 26 to 30 s each on 16 vCPUs (AMD EPYC).", "Of these, the runs added for the analysis of the shells (methods run: r²SCAN) used 8.0 vCPU-minutes.", "Of these, the runs added for the analysis of the Fermi level (methods run: r²SCAN) used 6.9 vCPU-minutes.", "A calculation may also rest on runs that weren't added for it."]}}